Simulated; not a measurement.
{"formula": "Tm2CoIn8", "space_group": "P4/mmm", "property": "phonon-limited electrical resistivity", "method": {"name": "An attempt at harmonic phonons and their coupling to the electrons by linear response in r²SCAN, without spin–orbit coupling, and then at the Boltzmann equation, whose result our own script scales to the converged plasma energy", "program": "our DFT code", "known_error": "In our tests it gave 0.35 to 1.6 times the measured resistivities of 37 compounds, and typically 0.85 times, but no crystal in those tests has 4f moments."}, "notes": ["Our DFT code relaxed the crystal again in r²SCAN, where its volume is the same. Linear response gave its harmonic phonons and their coupling to the electrons, on a mesh that stands for a supercell 12 Å wide. The electrons' smearing of 0.4 eV, with which the phonons were calculated, can hide a weak charge-density wave. For the sums over the Fermi surface, the phonons and their coupling were interpolated onto a much denser mesh.", "The 4f moments of Tm, which would scatter the carriers too, are left out.", "The remaining notes are on the crystal's structure and ground state.", "Tm is calculated as trivalent, with its 4f electrons held in the core, so their moment and levels are left out. Its PAW file is pslibrary's, regenerated with an added f projector that was set by agreement with VASP."], "caution": "Some of these results are doubtful; see the notes after them.", "structure": {"cell": {"a": 4.536, "c": 12}, "sites": [["Tm", "2g", 0, 0, 0.3072], ["Co", "1a", 0, 0, 0], ["In", "2e", 0, 0.5, 0.5], ["In", "2h", 0.5, 0.5, 0.3067], ["In", "4i", 0, 0.5, 0.1197]], "relaxed_in": "r²SCAN", "starting_structure": "a calculated one from the Materials Project"}, "values": {"resistivity_300K_microohm_cm": null}, "ground_state": {"method": "r²SCAN", "program": "our DFT code", "energy_above_hull_meV_per_atom": 0, "magnetic_order_without_4f_moments": "antiferromagnetic", "kind_of_order_is_decided_in_this_method": false}, "notes_on_the_results": {"notes": ["No value is given. The ground state has moments, which a run in PBEsol didn't keep, and this calculation is of the crystal without them.", "The run's numbers follow all the same. They may be far off.", "By the Boltzmann equation, phonons give a perfect crystal 16.9 μΩ cm at 300 K, as the inverse of its mean conductivity. It is 13.5 in the plane of a and b, and 34.4 along c.", "Carriers, in r²SCAN: a plasma energy of 4.74 eV, 0.40 states per eV per atom at the Fermi level, and a root mean square speed of 0.69 × 10⁶ m/s. The plasma energy is a root mean square over directions. It is 5.31 in the plane of a and b, and 3.29 along c. The density of states is averaged over much less than 0.1 eV, and a mean over that range differs from it.", "Scattering: λ = 0.31, and λ_tr = 0.33 with each collision counted by how much it turns the current. Half of λ_tr comes from phonons under 11.3 meV. The lifetime, by Drude's formula, is 12.9 fs.", "In μΩ cm, the resistivity is 1207 λ_tr over the square of the plasma energy in eV, times 0.98 for how fully 300 K excites the phonons, and times 0.96 for the rest: the current favours the states that scatter least, and the bands change within kT of the Fermi level. With only the temperature and the phonons' excitation changed, as in Ziman's formula, it rises by 0.347% per K at 300 K, and falls to 3.34 μΩ cm at 77 K, where that formula errs high. Half of the resistivity at 77 K comes from phonons under 10.5 meV.", "The mean free path, weighted by the current, is 9.98 nm. A square wire 8 nm wide along a, the best of three directions at right angles, would have 26.1 μΩ cm, if its walls scatter every electron diffusely. Wires in other directions may differ: in our two tests on cubic metals, they gave up to 7% more in NiAl, and about twice as much in ReO₃.", "By Drude's formula, the resistivity is scaled from the plasma energy on the Fermi surface's mesh to the converged one. The mean free path isn't scaled, and its change with the mesh isn't given. With an eighth of the points on the mesh for the Fermi surface, the resistivity comes out within 1%, and the wire's differs by under 1%. The full mesh's density of states is within 3% of the converged one. The phonons' own mesh wasn't refined. The phonons were calculated directly at none of the wavevectors that would double the primitive cell, so an instability there could be missed.", "The remaining notes are on the crystal's structure and ground state.", "The magnetic order is undecided, since the lowest states are too close to rank with confidence. Only some starts reach its moments, and DFT often gives such a metal moments that the real one lacks, so this one's may not be real. In the real crystal, ordered 4f spins can induce such weak moments, and set their order."]}, "run_times": {"this_property": ["Our DFT code, r²SCAN single point, 2 runs (11 atoms): 6 s (36 k-points) and 16 s (384 k-points) on 4 vCPUs (AMD EPYC).", "Our DFT code, r²SCAN relaxation (11 atoms, 144 k-points, 2 steps): 7 s on 16 vCPUs (AMD EPYC).", "Our DFT code, r²SCAN DFPT electron–phonon coupling with its ground state, Boltzmann resistivity and Eliashberg equations (11 atoms, 243 k-points, 9-point q-mesh, 4,608-point fine k- and q-mesh): 25 min on 60 vCPUs (Intel Xeon).", "Together these used 25 vCPU-hours."]}}